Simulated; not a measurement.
{"formula": "Au2ZnIn2", "space_group": "Pmmn", "property": "Mössbauer parameters", "of": {"nucleus": "197Au"}, "method": {"name": "r²SCAN", "program": "dft", "known_error": "Those of linear gold(I) were 11 to 38% too small, and those of square-planar gold(III) up to 1.9 mm/s off, most of all where the measured one is near zero."}, "notes": ["Spin–orbit coupling is left out, which can move the gradients at and beside Au and In. In our tests it moved some heavy elements' by next to nothing, and Bi's in Bi₂Se₃ by over half.", "Where the asymmetry is near 1, the signs and Vzz's axis say little.", "The line was fitted to shifts from −1.47 to +2.45 mm/s, so one outside that range may be further off."], "caution": "Some of these results are doubtful; see the notes after them.", "structure": {"origin_choice": 2, "cell": {"a": 4.531, "b": 4.698, "c": 9.596}, "sites": [["Au", "2a", 0.25, 0.25, 0.0106], ["Au", "2a", 0.25, 0.25, 0.6705], ["Zn", "2b", 0.25, 0.75, 0.1691], ["In", "2b", 0.25, 0.75, 0.4953], ["In", "2b", 0.25, 0.75, 0.8223]], "relaxed_in": "r²SCAN", "starting_structure": "a calculated one from the Alexandria database"}, "values": {"sites": {"Au1": {"isomer_shift_mm_per_s": null, "quadrupole_splitting_mm_per_s": 0.32, "Vzz_1e21_V_per_m2": 2.95, "asymmetry": 0.35, "Vzz_axis": "along b"}, "Au2": {"isomer_shift_mm_per_s": null, "quadrupole_splitting_mm_per_s": 0.35, "Vzz_1e21_V_per_m2": 2.89, "asymmetry": 0.97}}}, "ground_state": {"method": "r²SCAN", "program": "dft", "energy_above_hull_meV_per_atom": 55, "magnetic_order": "none"}, "notes_on_the_results": {"notes": ["The parameters are for atoms at rest. Velocities are for the γ ray of 77.3 keV. The splitting has the sign of eQVzz, for the ground level's tabulated quadrupole moment Q of +547 mb (Stone, IAEA, INDC(NDS)-0833, 2021). A site's number counts its element's sites in the structure's order.", "At Au1 the isomer shift comes out as +2.90 mm/s.", "At Au2 the isomer shift comes out as +3.56 mm/s.", "At Au2, a coarser mesh of k-points changes the quadrupole splitting by 0.05 mm/s.", "At Au2 the asymmetry is so near 1 that the quadrupole splitting and Vzz have no sign.", "By Löwdin's projections in the DFT code, Au1's d orbitals hold 9.72 electrons, and dxy + dx²−y² − (dxz + dyz)/2 − dz² is −0.01, with z along the axis of Vzz; Au2's d orbitals hold 9.63 electrons, and dxy + dx²−y² − (dxz + dyz)/2 − dz² is −0.01, with z along the axis of Vzz. These counts move charge from anions to cations, so they compare only between sites with like neighbours, and to about 0.03 electron. A positive imbalance makes Vzz more positive, but uneven p orbitals, which aren't counted, often outweigh it.", "The isomer shift is against a source in Pt, from the density at the nucleus by a straight line that is fitted to the measured shifts of 12 sites. It misses those by nearly a fifth of their range, so the shift isn't given as a value."]}, "run_times": {"this_property": ["r²SCAN single point with electric field gradients (10 atoms, 1,872 k-points): 2.2 min on 4 vCPUs (Intel Xeon).", "r²SCAN single point with electric field gradients on a coarser k-mesh as a check (10 atoms, 900 k-points): 96 s on 4 vCPUs (Intel Xeon).", "r²SCAN single point (10 atoms, 448 k-points): 40 s on 4 vCPUs (Intel Xeon).", "Together these used 18 vCPU-minutes."]}}